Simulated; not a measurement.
{"formula": "TiFeCo2", "space_group": "P4/mmm", "property": "magnetocrystalline anisotropy and orbital moments", "method": {"name": "r²SCAN with spin–orbit coupling, in the projected form, by second variation, summed by tetrahedra", "program": "dft", "known_error": "On 20 ferromagnetic metals in our tests, given their measured structures and orders, it had the measured easy direction for 16 and the anisotropy constant within a factor of two for 10, but another order can reverse its sign. r²SCAN has no unique form for spins that can tilt. On 60 random magnets with small cells, in the DFT code but with smearing, older PAW data and coarser k-meshes, the spin–orbit part in its multicollinear form, which we trust less, differed from the projected form's by a median of 21%, and had the other sign for 6. In the projected form, second variation came within 10% of self-consistent runs for 56 of the 58 of those that had both."}, "notes": ["The anisotropy is for 0 K, and includes the dipolar energy. We haven't tested the orbital moments against measurements.", "The remaining notes are on the crystal's structure and ground state.", "r²SCAN puts the magnetic metals Cr, Fe and Co too low in energy beside many of their compounds, so one that has been made can seem unstable, most of all where that element is among its competing phases.", "r²SCAN can give a metal moments that are too large, or that the real one lacks, and can choose the wrong order."], "structure": {"cell": {"a": 2.925, "c": 5.797}, "sites": [["Ti", "1a", 0, 0, 0], ["Fe", "1b", 0, 0, 0.5], ["Co", "2h", 0.5, 0.5, 0.2627]], "relaxed_in": "r²SCAN", "starting_structure": "a calculated one from the Alexandria database"}, "values": {"anisotropy_constant_MJ_per_m3": -0.69, "anisotropy_energy_meV_per_magnetic_atom": -0.071, "easy_plane_at_right_angles_to": "c", "direction_is_clear_of_the_k_point_error": true, "field_that_turns_it_out_of_the_plane_T": 1.3, "spin_magnetisation_T": 1.34, "orbital_moments_μB": {"spins along c": {"Ti": -0.013, "Fe": 0.05, "Co": 0.055}, "spins along a": {"Ti": -0.016, "Fe": 0.051, "Co": 0.055}}}, "ground_state": {"method": "r²SCAN", "program": "dft", "energy_above_hull_meV_per_atom": 13, "magnetic_order": "ferromagnetic"}, "notes_on_the_results": {"notes": ["Spin–orbit coupling is added to the collinear state by second variation. In r²SCAN the spin moments within atomic spheres are Ti −0.31, Fe 3.15, Co 1.68 μB. The magnetic atoms are taken to be those of Fe and Co.", "The spins lie in the plane at right angles to c. Along c they cost 0.071 meV per magnetic atom more, so K = −0.69 MJ/m³, to within about 0.01 from the k-points and how they are summed.", "In meV per magnetic atom, the energy along a less that along c is made of −0.0340 from spin–orbit coupling in second variation with smearing, −0.0009 from removing the smearing and −0.0361 from the dipolar fields between the atoms (without a sample's shape). Half the change in each element's spin–orbit energy is Ti +0.0054, Fe −0.0018, Co −0.0371. That splits what two elements cause together equally between them, and would add up to the first part if second order were exact.", "Orbital moments are means over a site's atoms, projected on orthogonalised (Löwdin) atomic orbitals, in second variation, and positive where parallel to the atom's spin.", "As a magnet it has no easy axis, and so no magnetic hardness.", "The dipolar part is summed over the spin density of the run without spin–orbit coupling. It leaves out each atom's field on itself, taking an atom to be all the points that lie nearest to it. With touching spheres as the atoms, it would be −0.0359 meV per magnetic atom, in place of −0.0361.", "In its projected form, r²SCAN sees the spin density only along the direction that is being tested, so a tilt of the spins away from that direction has no exchange field.", "The finest k-mesh has 9,464 points. The directions' energies are summed on it by tetrahedra, which have no smearing but converge more slowly with the k-mesh. The density, the spin and orbital moments and the elements' shares have a Gaussian smearing of 0.1 eV. The PAW data and the cutoff, of 561 eV, are the defaults of the DFT code.", "The remaining notes are on the crystal's structure and ground state.", "Another structure of this formula, one built by analogy with a form of TiMnCo₂, in space group Fm-3m, lies 6 meV per atom below the crystal."]}, "run_times": {"this_property": ["r²SCAN single point (4 atoms, 1,183 k-points, spin-polarised): 13 s on 4 vCPUs (Intel Xeon).", "NumPy and SciPy, dipolar sum over the spin density: 1 s on 4 vCPUs (Intel Xeon).", "r²SCAN single point with force-theorem magnetic anisotropy, continued from the converged state (4 atoms, 1,183 k-points, 9,464-point k-mesh for the non-self-consistent bands, spin-polarised): 2.0 min on 4 vCPUs (Intel Xeon).", "Together these used 8.8 vCPU-minutes."]}}